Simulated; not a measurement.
{"formula": "RbKFe2Cl8", "space_group": "C2/m", "property": "altermagnetism and spin splitting", "method": {"name": "r²SCAN+U+rVV10 (U = 2.5 eV on Fe)", "program": "dft", "known_error": "Its classing of a given order agreed with a second analysis for all 137 antiferromagnets in our tests, so it is as sure as the calculated order and structure."}, "notes": ["These values belong to the calculated collinear order, which may well not be the real one, and another order would have others.", "The remaining notes are on the crystal's structure and ground state.", "In our tests on five chlorides and bromides, the gap in r²SCAN with a U was up to 1.5 eV too narrow.", "r²SCAN+U+rVV10 can choose the wrong magnetic order, or give one to a crystal that really has none."], "caution": "The crystal's structure or ground state is in some doubt; see the notes after the results.", "values": {"is_altermagnet": false, "largest_spin_moment_within_a_sphere_μB": 3.91}, "structure": {"cell": {"a": 9.937, "b": 7.172, "c": 10.371, "beta": 92.1}, "sites": [["Rb", "2a", 0, 0, 0], ["K", "2c", 0, 0, 0.5], ["Fe", "4i", 0.437, 0, 0.7435], ["Cl", "4i", 0.3183, 0, 0.5597], ["Cl", "4i", 0.3288, 0, 0.9257], ["Cl", "8j", 0.0678, 0.2501, 0.7443]], "relaxed_in": "r²SCAN+U+rVV10 (U = 2.5 eV on Fe)", "starting_structure": "a calculated one from the Alexandria database"}, "ground_state": {"method": "r²SCAN+U+rVV10", "program": "dft", "energy_above_hull_meV_per_atom": 28, "magnetic_order": "antiferromagnetic"}, "notes_on_the_results": {"notes": ["In the calculated order, spins are parallel out to 5.42 Å, and opposed in half of the Fe–Fe pairs at 6.13 Å and in half at 7.13 Å. The real crystal's pattern can be another.", "It isn't an altermagnet, since a translation takes one spin's atoms to the other's, which makes the two spins' bands the same at every k-point. None of the orders that were searched is one.", "The remaining notes are on the crystal's structure and ground state.", "The crystal's relaxation moved far from the starting structure."]}}